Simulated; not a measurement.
{"material": "amorphous Si₂N₂O", "defect": "La in place of Si", "method": "These results are calculated by density functional theory, in the hybrid HSE06 unless a key names another functional. The film is modelled by 6 periodic cells, with no surface, which were chosen from 32 for a low energy, a wide gap and few dangling bonds. First the learned potential PET-MAD-S 1.6 quenched 1 from the melt at about 60 K/ps, with springs to keep hot anions from pairing; learned NEP potentials quenched 5 from the melt at about 4 K/ps and a chosen density, with springs against gas molecules, and the learned PET-MAD-S 1.6 annealed those. r²SCAN then aged each by keeping whichever of over 100 local disturbances lowered it, and r²SCAN+rVV10 relaxed it to zero stress. Plain r²SCAN then relaxed its atoms once more. Each site is a random Si atom of a cell. The film only relaxes about the defect, and isn't melted or annealed with it, so an impurity that was there during growth may be bonded otherwise. Our plane-wave PAW DFT code relaxed each charge at fixed volume and spin, first in r²SCAN (500 eV) from distorted starts and from the neighbouring charges' structures, and then in HSE06 (450 eV) from the best of those, at the k-point (¼, ¼, ¼), with Γ too for the band edges. Spin–orbit coupling and zero-point motion are left out. Charged cells have Kumagai and Oba's correction, and vertical levels that of Gake et al., both in our own code, with the film's dielectric constants from perturbation theory in r²SCAN, at Γ in one to three of its cells.", "known_error": "In our tests, mostly on vacancies, H and main-group guests in oxides and nitrides, a site's thermodynamic level in HSE06 moved by 0.05 eV in VASP at the same structures (root mean square), by 0.2 in a cell four times as large, and by 0.2 with 60% more starts, which moved a mean of six sites by 0.1. Most hardly moved, and a few by 1 eV or more. Those starts moved HSE06's vertical levels by 0.4 eV, and formation energies in both HSE06 and r²SCAN by 0.2, apart from two sites in Si₃N₄. Where we compared them, HSE06's gaps of such cells lay from about 1.5 eV under measured ones (SiO₂ and AlN) to about 1 over (Nb₂O₅), so whether a level near an edge is in a real film's gap isn't settled.", "check_against_measurements": "We found no measured level of an identified defect in an amorphous nitride. In HSE06, eleven vertical levels in amorphous oxides were 0.9 eV from measured absorption, photoemission and detrapping energies (root mean square), which misses our bar of 0.6, though an absorption also has the attraction that these leave out. The error in a change was 1.2 eV, against 2.1 for predicting none. HSE06's thermodynamic levels in two silicate glasses failed against redox potentials in melts: under 80% of pairs were in order, and changes were worse than predicting none. A melt compensates each charge and these cells don't, and the errors follow the defect's charge, by about 1 eV for each unit.", "definitions": "A level is the Fermi level at which two relaxed charges are equal in energy, whatever barrier lies between them. A vertical level keeps the atoms of its first charge, and has no attraction between electron and hole. Each method's edges are its own highest filled and lowest empty levels of the same cell with nothing added. They can be tail states, and they and the film's own traps can lie on the miscoordinated atoms that a fast quench leaves. U is the level at which a charge gains an electron less that at which it loses one. It is given only at sites where every carrier is on or beside the defect, and the spin on the La changes in both steps with no bond between anions made or broken, so its mean needn't be the difference of the mean levels. A carrier counts as spread if under about half of it lies in a sphere of 15 atoms' volume. So small a cell can't hold a shallow, hydrogen-like state. A state with no unpaired electron is spin-restricted. Each method has its own state of each charge, which is the lowest that it found, except that one with a spread carrier has to be 0.7 eV lower to count, and one with a carrier trapped elsewhere 0.5 eV. Charges that weren't tried can be lower, as the film itself can trap further carriers. A bond is any contact within 0.45 Å of the covalent radii's sum that no third atom bridges at over 80°. Formation energies have the Fermi level at the method's own valence edge, and exchange atoms with double hcp La and Si. They leave out what the glass itself gained, where undoing the defect shows a gain. If the La held all the change, its formal valence would be the charge plus 4. An atom's spin or share is that in its Voronoi cell.", "charges_tried": ["0", "−1"], "site": "5 of 6", "place_angstrom": [7.42, 7.27, 5.51], "bonds_of_the_Si_that_was_there_in_r2scan": "N at 1.73, N at 1.74, N at 1.75, N at 1.76 Å", "the_host_cells_atoms_by_number_of_bonds_in_r2scan": {"N": {"2": 1, "3": 41, "4": 2}, "O": {"2": 22}, "Si": {"4": 43, "5": 1}}, "structure_before_relaxing_made_from_the_r2scan_host": {"lattice_angstrom": [[11.337, 0.254, -0.166], [0.25, 10.984, -0.148], [-0.163, -0.148, 10.613]], "positions_angstrom": {"N1": [8.77, 9.13, 2.86], "N2": [8.17, 6.69, 4.06], "N3": [2.21, 6.44, 2.21], "N4": [10.74, 3.15, 1.56], "N5": [10.92, 9.67, 0.27], "N6": [0.51, 2.91, 10.1], "N7": [9.17, 7.46, 9.51], "N8": [11.46, 5.09, 3.51], "N9": [9.17, 4.62, 10.14], "N10": [5.64, 9.97, 2.73], "N11": [2.77, 4.83, 10.33], "N12": [8.68, 7.69, 6.68], "N13": [3.48, 1.18, 2.65], "N14": [6.34, 8.63, 5.38], "N15": [10.79, 10.63, 2.88], "N16": [7.32, 0.22, 6.13], "N17": [9.13, 4.55, 5.44], "N18": [8.39, 0.29, 0.86], "N19": [7.36, 4.24, 8.06], "N20": [2.13, 9.41, 2.17], "N21": [6.39, 2.25, 1.66], "N22": [6.63, 4.73, 0.22], "N23": [3.69, 10.61, 0.24], "N24": [2.83, 3.4, 8.26], "N25": [6.66, 5.74, 5.85], "N26": [4.66, 9.15, 8.93], "N27": [-0.02, 8.02, 7.86], "N28": [7.24, 9.33, 8.19], "N29": [7.6, 2.59, 5.81], "N30": [10.2, 1.32, 5.37], "N31": [10.31, 1.21, 9.96], "N32": [4.44, 4.2, 2.03], "N33": [9.78, 2.94, 7.61], "N34": [3.45, 2.3, 0.21], "N35": [5.73, 0.41, 10.11], "N36": [-0.3, 5.66, 1.09], "N37": [4.19, 8.08, 0.94], "N38": [4.15, 10.43, 4.59], "N39": [1.0, 0.55, 1.45], "N40": [5.65, 1.64, 4.31], "N41": [7.08, 4.03, 3.27], "N42": [8.21, 1.09, 3.54], "N43": [3.41, 0.74, 8.56], "N44": [2.04, 3.66, 2.07], "O45": [8.64, 6.83, 1.38], "O46": [0.62, 1.98, 3.82], "O47": [2.84, 9.79, 6.75], "O48": [6.75, 6.8, 8.35], "O49": [4.02, 7.91, 3.65], "O50": [6.67, 9.06, 0.22], "O51": [5.06, 2.29, 6.97], "O52": [0.52, 1.46, 7.72], "O53": [2.27, 8.54, 9.3], "O54": [2.73, 1.44, 6.12], "O55": [5.36, 10.58, 6.89], "O56": [0.43, 7.13, 10.02], "O57": [11.25, 7.84, 2.88], "O58": [0.29, 3.57, 5.98], "O59": [11.05, 6.5, 5.73], "O60": [10.46, 8.98, 5.14], "O61": [1.41, 10.69, 4.75], "O62": [4.72, 5.31, 7.98], "O63": [9.66, 9.9, 8.8], "O64": [2.25, 6.2, 8.05], "O65": [7.69, 2.3, 9.94], "O66": [6.42, 7.59, 2.35], "Si67": [3.5, 2.73, 1.89], "Si68": [10.39, 7.86, 6.36], "Si69": [8.01, 7.57, 2.63], "Si70": [0.58, 3.35, 2.93], "Si71": [7.11, 1.43, 0.35], "Si72": [10.76, 5.04, 5.11], "Si73": [2.3, 3.22, 9.9], "Si74": [8.93, 10.81, 2.35], "Si75": [6.29, 5.47, 7.53], "Si76": [9.74, 10.73, 10.17], "Si77": [7.59, 3.95, 9.79], "Si78": [2.58, -0.01, 1.77], "Si79": [4.69, 0.44, 3.59], "Si80": [3.08, 7.94, 2.29], "Si81": [6.16, 4.05, 1.64], "Si82": [10.33, 8.99, 3.55], "Si83": [6.17, 1.63, 5.98], "Si84": [8.44, 3.68, 6.85], "Si85": [0.15, 1.75, 0.7], "Si86": [1.32, 7.36, 8.69], "Si87": [10.75, 4.36, 0.34], "Si88": [8.49, 1.17, 5.27], "Si89": [0.49, 6.15, 2.53], "Si90": [9.52, 6.41, 0.11], "Si91": [6.78, 9.85, 6.6], "Si92": [10.94, 2.48, 6.42], "Si93": [6.19, 9.74, 9.46], "Si94": [2.82, 10.85, 5.51], "Si95": [10.83, 2.22, 8.73], "Si96": [6.92, 2.29, 3.3], "Si97": [4.01, 0.77, 10.15], "Si98": [7.69, 5.04, 4.53], "Si99": [-0.05, 0.58, 4.32], "Si100": [3.54, 8.89, 10.19], "Si101": [3.5, 2.04, 7.45], "Si102": [8.02, 7.8, 8.29], "Si103": [5.09, 9.05, 4.19], "Si104": [0.59, 9.96, 1.65], "Si105": [10.56, 8.5, 9.36], "Si106": [3.0, 5.06, 1.48], "Si107": [4.04, 10.19, 7.76], "Si108": [3.27, 5.05, 8.63], "Si109": [5.71, 8.76, 1.49], "La110": [7.42, 7.27, 5.51]}}, "gap_in_hse06_ev": 4.71, "gap_in_r2scan_ev": 3.81, "levels": [{"charges": "0/−1", "above_valence_edge_in_hse06_ev": 0.1, "below_conduction_edge_in_hse06_ev": 4.61, "above_valence_edge_in_r2scan_ev": -0.13, "notes_on_hse06": ["Here the spin changes on the atoms beside the La, and hardly on the La itself."]}], "vertical_levels": [{"from_charge": "0", "to_charge": "−1", "above_valence_edge_in_hse06_ev": 1.04, "below_conduction_edge_in_hse06_ev": 3.67}], "states_in_hse06": [{"charge": "0", "unpaired_electrons": 1, "carriers": "on or beside the defect", "lowest_of_the_charges_tried_at_fermi_levels": "below 0.10 eV", "formation_energy_in_r2scan_ev": 2.85, "bonds_of_the_added_La": "N at 2.25, N at 2.35, N at 2.36, N at 2.39, O at 2.65, O at 2.85, N at 2.85 Å", "atoms_with_most_spin": [{"atom": "N2", "spin": 0.7, "from_the_added_atom_angstrom": 2.4, "bonds": "Si at 1.75, Si at 1.77, La at 2.39 Å"}, {"atom": "N1", "spin": 0.12, "from_the_added_atom_angstrom": 3.7, "bonds": "Si at 1.71, Si at 1.73, Si at 1.74 Å"}], "other_minima": [{"uncorrected_energy_over_this_in_hse06_ev": -0.43, "unpaired_electrons": 1, "carriers": "some trapped elsewhere in the film"}], "unpaired_electrons_tried_in_either_method": [1], "starts": {"HSE06": 3, "r²SCAN": 10}, "largest_force_ev_per_angstrom": 0.017, "relaxed_positions_of_atoms_that_moved_over_0.15_angstrom": {"N1": [8.9, 9.22, 2.65], "N2": [9.08, 7.02, 3.57], "N7": [9.24, 7.41, 9.27], "N12": [8.83, 8.0, 6.57], "N14": [6.05, 8.81, 5.43], "N15": [10.83, 10.9, 2.7], "N17": [8.92, 4.63, 5.53], "N19": [7.32, 4.18, 8.21], "N21": [6.29, 2.1, 1.63], "N22": [6.7, 4.68, 0.39], "N25": [6.19, 4.98, 5.85], "N27": [0.12, 8.17, 7.81], "N38": [3.95, 10.49, 4.58], "N40": [5.62, 1.51, 4.39], "N41": [7.01, 3.77, 3.31], "O45": [8.53, 6.9, 0.93], "O48": [6.89, 6.72, 7.75], "O55": [5.43, 10.79, 6.9], "O57": [11.42, 7.91, 2.7], "O58": [0.13, 3.61, 5.95], "O60": [10.66, 8.95, 4.97], "O61": [1.29, 10.76, 4.86], "O62": [4.76, 5.36, 8.27], "O66": [6.59, 7.63, 2.46], "Si68": [10.5, 7.99, 6.32], "Si69": [8.2, 7.71, 2.22], "Si72": [10.61, 5.1, 5.09], "Si74": [9.12, 10.89, 2.3], "Si75": [6.19, 5.25, 7.52], "Si82": [10.15, 8.43, 3.56], "Si83": [6.08, 1.47, 6.08], "Si84": [8.43, 3.68, 7.03], "Si90": [9.63, 6.4, -0.12], "Si94": [2.7, 10.93, 5.57], "Si96": [6.82, 2.04, 3.24], "Si98": [7.29, 4.08, 4.93], "Si102": [8.1, 7.81, 8.06], "Si103": [4.9, 9.13, 4.26], "La110": [7.28, 6.94, 5.14]}}, {"charge": "−1", "unpaired_electrons": 0, "lowest_of_the_charges_tried_at_fermi_levels": "above 0.10 eV", "formation_energy_in_r2scan_ev": 2.73, "correction_included_in_hse06_ev": -0.04, "bonds_of_the_added_La": "N at 2.28, N at 2.36, N at 2.36, N at 2.40, O at 2.69, O at 2.81, N at 2.83 Å", "unpaired_electrons_tried_in_either_method": [0], "starts": {"HSE06": 1, "r²SCAN": 7}, "largest_force_ev_per_angstrom": 0.016, "relaxed_positions_of_atoms_that_moved_over_0.15_angstrom": {"N1": [8.93, 9.19, 2.63], "N2": [9.11, 6.92, 3.58], "N7": [9.25, 7.4, 9.28], "N10": [5.51, 9.94, 2.8], "N12": [8.84, 8.02, 6.59], "N14": [6.03, 8.8, 5.45], "N15": [10.84, 10.95, 2.67], "N17": [8.89, 4.62, 5.53], "N19": [7.31, 4.17, 8.2], "N21": [6.29, 2.09, 1.63], "N22": [6.68, 4.65, 0.38], "N25": [6.18, 4.97, 5.84], "N27": [0.13, 8.17, 7.82], "N38": [3.94, 10.48, 4.58], "N39": [1.1, 0.54, 1.31], "N40": [5.62, 1.49, 4.39], "N41": [7.0, 3.75, 3.31], "O45": [8.45, 6.92, 0.92], "O48": [6.9, 6.71, 7.78], "O53": [2.32, 8.48, 9.43], "O55": [5.43, 10.79, 6.9], "O57": [11.44, 7.93, 2.75], "O58": [0.09, 3.63, 5.93], "O60": [10.65, 8.94, 4.98], "O61": [1.28, 10.76, 4.86], "O62": [4.76, 5.37, 8.27], "O66": [6.6, 7.62, 2.5], "Si68": [10.5, 7.99, 6.33], "Si69": [8.24, 7.63, 2.31], "Si72": [10.57, 5.13, 5.05], "Si74": [9.13, 10.84, 2.3], "Si75": [6.19, 5.25, 7.51], "Si81": [6.13, 3.91, 1.71], "Si82": [10.09, 8.32, 3.6], "Si83": [6.08, 1.45, 6.08], "Si84": [8.41, 3.67, 7.02], "Si90": [9.58, 6.4, -0.09], "Si94": [2.69, 10.92, 5.57], "Si96": [6.82, 2.01, 3.24], "Si98": [7.26, 4.08, 4.93], "Si102": [8.1, 7.81, 8.08], "Si103": [4.9, 9.11, 4.27], "La110": [7.33, 6.95, 5.13]}}]}